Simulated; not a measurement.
{"formula": "FePaOsO6", "space_group": "C2/c", "property": "relaxed structure and formation energy", "method": {"name": "r²SCAN+U (U = 2.5 eV on Fe)", "program": "dft", "known_error": "On oxides and halides with a U in our tests, it missed measured formation enthalpies by 0.03 eV per atom and volumes by 1% on average."}, "notes": ["A learned potential took the relaxation's first steps, and DFT finished it. No distortion of lower symmetry was looked for, except any that an order of spins or orbitals brings, so the crystal may be unstable against one.", "The values with spin–orbit coupling rest on a further run, with no atom moved and the spins started along c. All the others leave it out. With Pa to Cm we haven't tested the coupling's effect on the formation energy against measurement, and it can differ much between functionals and between programs.", "The hull is built from a list of measured and predicted phases of these elements, in the same method. Most of those were relaxed by a learned potential and then loosely by DFT, which in a few left the potential's cell as it was.", "The energies of the metals with a U, and of O₂, F₂ and Cl₂, each have a shift that is fitted to measured formation enthalpies.", "A label such as O1 counts that element's sites, in the structure's order.", "Our list of phases has no other structure of this formula, so none was compared.", "Few compounds of Pa have been made, so a missing competing phase is likelier than usual.", "Protactinium has no stable isotope, so this crystal is radioactive.", "The magnetic orders were compared without spin–orbit coupling, which is strong on Os, and can change which is lowest.", "r²SCAN+U can choose the wrong magnetic order, or give one to a crystal that really has none.", "With a U, an order of the d orbitals can distort a crystal far more than it really does."], "caution": "Some of these results are doubtful; see the notes after them.", "values": {"formation_energy_eV_per_atom": -2.24, "energy_above_hull_meV_per_atom": 156, "band_gap_eV": 0.41, "gap_is_direct": false, "least_direct_gap_eV": 1.69, "density_g_per_cm3": 8.49, "volume_Å3_per_atom": 12.45, "magnetic_order": "ferrimagnetic", "kind_of_order_is_decided_in_this_method": true, "net_moment_μB_per_formula_unit": 1.0, "formation_energy_with_spin_orbit_eV_per_atom": -2.253, "band_gap_with_spin_orbit_eV": 0.35, "dimensions_of_bonding": 3, "is_polar": false, "nearest_neighbours_Å": {"Os–O": 1.96, "Fe–O": 2.09, "Pa–O": 2.16}, "neighbours": {"Fe": "6 O (2 at 2.09, 2 at 2.22 and 2 at 2.25 Å) [FeO₆ octahedron, angles 84 to 96°]", "Pa": "6 O (4 at 2.16 and 2 at 2.22 Å) [PaO₆ octahedron, angles 77 to 101°]", "Os": "6 O (2 at 1.96 and 4 at 1.97 Å) [OsO₆ octahedron, angles 85 to 94°]", "O1": "1 Os at 1.97 Å, 1 Fe at 2.09 Å and 1 Pa at 2.22 Å", "O2": "1 Os at 1.97 Å, 1 Pa at 2.16 Å and 1 Fe at 2.25 Å", "O3": "1 Os at 1.96 Å, 1 Pa at 2.16 Å and 1 Fe at 2.22 Å"}, "shortest_distances_of_other_pairs_Å": {"Pa–Os": 3.11, "Fe–Os": 3.74, "Fe–Pa": 3.81}, "lowest_mixture_of_other_formulas": [{"formula": "FeOsO4", "space_group": "P2_12_12", "share_of_atoms": 0.533, "formation_energy_eV_per_atom": -1.433, "structure_is_from": "our own calculations"}, {"formula": "Pa2O5", "space_group": "R-3m", "share_of_atoms": 0.389, "formation_energy_eV_per_atom": -3.954, "structure_is_from": "our own calculations"}, {"formula": "Fe2O3", "space_group": "R-3c", "share_of_atoms": 0.056, "formation_energy_eV_per_atom": -1.703, "structure_is_from": "the Materials Project"}, {"formula": "Os", "share_of_atoms": 0.022}], "energy_above_that_mixture_meV_per_atom": 156}, "structure": {"cell": {"a": 5.489, "b": 9.252, "c": 8.826, "beta": 90.64}, "sites": [["Fe", "4a", 0, 0, 0], ["Pa", "4e", 0, 0.3375, 0.25], ["Os", "4e", 0, 0.6739, 0.25], ["O", "8f", 0.1441, 0.1696, 0.6282], ["O", "8f", 0.1505, 0.4803, 0.6296], ["O", "8f", 0.1952, 0.1699, 0.1313]], "relaxed_in": "r²SCAN+U (U = 2.5 eV on Fe)", "before_relaxation": {"source": "a calculated one from the Alexandria database", "space_group": "P-31c", "cell": {"a": 5.307, "c": 9.048}, "sites": [["Fe", "2b", 0, 0, 0], ["Pa", "2c", "1/3", "2/3", 0.25], ["Os", "2d", "2/3", "1/3", 0.25], ["O", "12i", 0.0278, 0.3424, 0.6253]]}}, "notes_on_the_results": {"notes": ["The crystal's relaxation began in space group P-31c with 18 atoms in the primitive cell, and didn't keep that symmetry.", "Through its 6 O, Fe shares corners with 6 Pa and 6 Os. Through its 6 O, Pa shares edges with 3 Os, and corners with 6 Fe. Through its 6 O, Os shares edges with 3 Pa, and corners with 6 Fe.", "The formation energy is relative to Fe's fitted energy, tetragonal Pa, hcp Os and O₂'s fitted energy.", "Occupations of the d shells' natural orbitals, out of 1 for each spin, with U = 2.5 eV on Fe: Fe, majority 1.00 × 2, 0.99, 0.98, 0.97 and minority 0.98, 0.13, 0.07, 0.04, 0.03.", "The electrons with a U may settle in several states, and this is the lowest that a search found in this cell. The orbitals with a U have less symmetry than the starting structure, and the atoms were free to follow.", "The band gap runs from the top of the valence bands at a point near k = (0, 0.5, 0) in the minority spin to the bottom of the conduction bands at a point near k = (0.65, 0, 0.3) in the other. The least direct gap within one spin lies at a point near k = (0.29, 1, −0.49). Here k is in the reciprocal axes of the conventional cell.", "The crystal has moments on Os, which has no U, and in our tests on such compounds the gap in r²SCAN+U was typically a third of HSE06's."]}, "run_times": {"relaxation_and_ground_state": ["The learned potential PET-OMat, first guess at the structure, which DFT may not use (18 atoms): 6 s on 4 vCPUs (AMD EPYC).", "r²SCAN+U single point, 15 runs (18 atoms): from 22 s (48 k-points, light settings) to 9.8 min (48 k-points, spin-polarised) on 4 vCPUs (Intel Xeon), summing to 45 min.", "r²SCAN+U single point, 10 runs (spin-polarised): from 64 s (36 atoms, 24 k-points, light settings) to 5.8 min (36 atoms, 54 k-points, light settings) on 16 vCPUs, summing to 25 min.", "r²SCAN+U search for the lowest filling of the orbitals, 3 runs (18 atoms, spin-polarised, light settings): from 68 s (16 k-points) to 4.3 min (12 k-points) on 4 vCPUs (Intel Xeon), summing to 9.1 min.", "r²SCAN+U relaxation, 4 runs (18 atoms, spin-polarised): from 93 s (96 k-points, 7 steps) to 8.4 min (96 k-points, 14 steps) on 16 vCPUs, summing to 17 min.", "r²SCAN+U single point with band energies, 4 runs (18 atoms, spin-polarised): from 12 s (48 k-points, bands at 19 k-points) to 42 s (180 k-points, bands at 30 k-points) on 16 vCPUs, summing to 1.8 min.", "r²SCAN+U+SOC single point with band energies (18 atoms, 48 k-points, bands at 19 k-points): 2.7 min on 16 vCPUs (Intel Xeon).", "Together these used 16 vCPU-hours."]}}